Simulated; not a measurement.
{"material": "A free film of antipolar orthorhombic (Pbca) ZrO2 with (011) faces, 3 layers of cations thick, at its crystal's own lattice, bare", "series": ["A free film of antipolar orthorhombic (Pbca) ZrO2 with (011) faces, at its crystal's own lattice, bare. What changes is the thickness.", "A free film of ZrO2 with faces that come from the fluorite cube's {110}, 3 layers of cations thick, at its crystal's own lattice, bare. What changes is the phase and its face.", "A free film of a compound in the phase antipolar orthorhombic (Pbca) with (011) faces, 3 layers of cations thick, at its crystal's own lattice, bare. What changes is the compound."], "method": "Plane-wave PAW DFT in VASP 6.6.1, with static nuclei and a 600 eV cutoff, on a neutral periodic film of Zr12O24 with 14 Å of vacuum and a dipole correction. It was cut from the crystal's r²SCAN+rVV10 structure (indexed on a cell of 10.068, 5.263 and 5.085 Å at 90.0°, 90.0° and 90.0°), with a face of 7.318 × 10.068 Å at 90.0°. Energies are on a 1×1 k-mesh that is shifted off Γ. Levels are on a 2×2 one with Γ, which can miss a band's edge, and so are HSE06's energies, as differences from r²SCAN+rVV10's. One-shot HSE06 is HSE06's energy and levels on r²SCAN+rVV10's orbitals, without self-consistency. There is no vibrational energy, substrate or electrode. The learned potential PET-MAD, with an electrostatic term of ours, relaxed 1425 arrangements of a face on 4 cuts of the crystal, with the inside held, and then 102 whole films. It also relaxed 22 starts made from the forms that like films take at another thickness or strain, in a smaller cell or in a like compound. With steps from PET-MAD, r²SCAN+rVV10 relaxed 13 structures, and this is the lowest that keeps the phase. The others ended +0.00, -0.29, -0.77, -0.77, -0.77, -0.77, -0.77, -0.77, -1.19, -1.19, +1.62 and -2.01 eV from it. One that only DFT keeps may have little or no barrier against leaving its phase. No larger cell was searched, and no other phase unless this film or a like one fell into it. Every atom was free, with no symmetry. The other functionals' values are single points on that structure and on its crystal's. By our own marks, a film keeps its phase if at most a twentieth of its middle layers' bonds break, as few are new, and as vectors they lie within 0.35 Å of the crystal's on average. A bond that moves by over 1.2 Å counts as broken.", "known_errors": ["r²SCAN+rVV10's bare surface energies, as means over Wulff shapes, against 17 measured on oxides, nearly all by calorimetry on powders: 28% off on average (our mark is 25%), and 7 are too large in size; the changes between them are 79% off (mark 50%), and 37 of 49 go the right way. This missed our marks. The measurements disagree too: monoclinic ZrO2 has 3.45 J/m² by its heat of solution (Radha et al., 2009), and 1.93 by that of adsorbing water (Drazin and Castro, 2015).", "r²SCAN+rVV10's shifts of the outer atoms, against 18 from diffraction on TiO2, Al2O3, MgO and ZnO: 64% off on average (our mark is 40%), and 12 are too large in size; 16 of 18 have the right sign. This missed our marks.", "The crystals' ionisation energies in HSE06, one-shot or self-consistent, against 9 from photoemission on oxides and GaN: 7% off on average (our mark is 10%), and 3 are too large in size; the changes between them are 71% off (mark 50%), and 24 of 27 go the right way. This missed our marks.", "A search with twice the effort, from another seed, found a lower form, by over 0.02 J/m², in 0 of 40 bare films that keep their phase. The largest gain was 0.00 J/m², or 0% of their mean surface energy.", "The records give the forms so found, but a film with no such start may have missed as much.", "In PBEsol, Quantum ESPRESSO's energies for each area differ from VASP's by 1.1% on average, in 82 of our bare films.", "On average over the 319 of our bare ZrO2 films that had both, one-shot HSE06 differs from self-consistent HSE06 by 0.2% in the energy for each area, +0.05 eV (+0.6%) in the ionisation energy and +0.12 eV (+2.4%) in the gap."], "doubts": ["Some of these results are doubtful; see the notes after them."], "thickness_at_the_crystal's_density_nm": 0.55, "r²SCAN+rVV10_phase": "Of the 34 bonds that its middle has as cut, it has broken 0, and it has made 0 new. As vectors they lie 0.32 Å from the crystal's. The coordination there is 5.6. So it keeps its phase. It is only metastable, as another film that was found lies 2.01 eV a cell (168 meV per cation) lower in r²SCAN+rVV10, at the same lattice. Of the 34 bonds that that one's middle has as cut, it has broken 4, and it has made 4 new. As vectors they lie 1.00 Å from the crystal's. The coordination there is 5.7. So it has left its phase, as it was cut.", "energies": {"about": "The film's energy over that of its crystal, for the area of its two faces, so it's their mean.", "surface_energy_J_per_m2": {"r²SCAN+rVV10": 1.772, "r²SCAN": 1.534, "PBEsol": 1.43, "LDA": 1.675, "one-shot HSE06": 1.4, "HSE06": 1.399, "spread_as_percent_of_the_main_value": 21}, "the_compound's_usual_phase": "monoclinic (P2₁/c)", "the_film's_energy_over_that_phase's_crystal_meV_per_cation": {"r²SCAN+rVV10": 1379.1, "r²SCAN": 1215.6, "PBEsol": 1137.1, "LDA": 1310.2, "one-shot HSE06": 1127.8, "HSE06": 1127.3}, "its_own_crystal's_part_of_that_meV_per_cation": {"r²SCAN+rVV10": 21.0, "r²SCAN": 39.8, "PBEsol": 41.0, "LDA": 26.4, "one-shot HSE06": 54.5, "HSE06": 55.1}}, "r²SCAN+rVV10_stress": {"about": "The film's stress beyond its crystal's, as the mean of its two faces. It's positive where a face would shrink, and x is along the cell's first axis.", "surface_stress_N_per_m": {"xx": 2.31, "yy": -1.02, "xy": 0.2}}, "levels_eV": {"the_top's_vacuum_over_the_bottom's": {"r²SCAN+rVV10": 0.3, "r²SCAN": 0.3, "PBEsol": 0.28, "LDA": 0.28, "HSE06": 0.31}, "about_the_edges": "Against the vacuum beside each face. The film's own edges are its last filled and first empty levels, wherever in the film they lie. The crystal's edges are those of the bulk, placed by the mean potential at the middle layers' cations, so they leave out surface states and confinement.", "the_film's_own_edges": {"r²SCAN+rVV10": {"top": {"ionisation_energy": 6.69, "electron_affinity": 3.06}, "bottom": {"ionisation_energy": 6.39, "electron_affinity": 2.76}, "gap": 3.63}, "one-shot HSE06": {"top": {"ionisation_energy": 7.46, "electron_affinity": 2.66}, "bottom": {"ionisation_energy": 7.16, "electron_affinity": 2.36}, "gap": 4.8}, "HSE06": {"top": {"ionisation_energy": 7.42, "electron_affinity": 2.72}, "bottom": {"ionisation_energy": 7.12, "electron_affinity": 2.42}, "gap": 4.7}}, "the_crystal's_edges": {"r²SCAN+rVV10": {"top": {"ionisation_energy": 6.75, "electron_affinity": 2.45}, "bottom": {"ionisation_energy": 6.45, "electron_affinity": 2.15}, "gap": 4.3}, "one-shot HSE06": {"top": {"ionisation_energy": 7.51, "electron_affinity": 2.0}, "bottom": {"ionisation_energy": 7.21, "electron_affinity": 1.7}, "gap": 5.51}, "HSE06": {"top": {"ionisation_energy": 7.48, "electron_affinity": 2.06}, "bottom": {"ionisation_energy": 7.17, "electron_affinity": 1.76}, "gap": 5.42}}}, "r²SCAN+rVV10_structure": {"about": "Coordinations are Hoppe's effective ones, with their weighted bond lengths. An anion's charge is Bader's, with its hydrogens'. A face's anions are those down to 1.2 Å under its outer layer of cations.", "space_group_within_0.05_A": "P1", "its_cut_leaves_two_like_faces": false, "the_crystal": {"coordination": 6.8, "bond_A": 2.151, "bader_charge_e": 2.68, "anions": ["8 O on 3 cations at 2.12 Å, -1.33 e", "8 O on 4 cations at 2.19 Å, -1.35 e"]}, "layers_of_cations_from_the_top": {"coordination": [5.1, 5.6, 5.5], "bond_A": [2.08, 2.086, 2.109], "bader_charge_e": [2.61, 2.61, 2.61]}, "each_face's_anions_and_any_foreign_ones_inside": {"top": ["3 O on 2 cations at 1.99 Å, -1.25 e", "6 O on 3 cations at 2.15 Å, -1.32 e", "1 O on 4 cations at 2.19 Å, -1.36 e"], "bottom": ["3 O on 2 cations at 1.99 Å, -1.27 e", "6 O on 3 cations at 2.14 Å, -1.31 e", "1 O on 4 cations at 2.22 Å, -1.32 e"]}, "cell_A": [[7.318, 0.0, 0.0], [0.0, 10.068, 0.0], [0.0, 0.0, 21.0]], "fractional_positions": {"O": "0.0067 0.3988 0.6678; 0.3702 0.2356 0.6368; 0.4972 0.5111 0.6191; 0.8945 0.6054 0.5970; 0.7473 0.2348 0.5935; 0.1910 0.0346 0.5584; 0.7150 0.0005 0.5489; 0.0940 0.3027 0.5443; 0.2258 0.5272 0.5359; 0.4454 0.7982 0.5341; 0.7184 0.4661 0.5230; 0.4618 0.2964 0.5065; 0.4537 0.0552 0.4748; 0.7188 0.7054 0.4730; 0.1129 0.7318 0.4668; 0.9715 0.9711 0.4604; 0.8356 0.2051 0.4576; 0.4469 0.5006 0.4384; 0.9663 0.4539 0.4338; 0.1892 0.2003 0.4163; 0.4146 0.8757 0.4080; 0.7041 0.0042 0.3745; 0.5531 0.2571 0.3700; 0.1725 0.0283 0.3322", "Zr": "0.7689 0.4355 0.6198; 0.2336 0.3969 0.6186; 0.4942 0.1415 0.5647; 0.9446 0.1251 0.5402; 0.4905 0.6010 0.5259; 0.9467 0.6040 0.5037; 0.2437 0.8931 0.4870; 0.6612 0.9004 0.4631; 0.2226 0.3760 0.4599; 0.6746 0.3640 0.4375; 0.9600 0.0841 0.3833; 0.4138 0.0792 0.3768"}}, "notes_on_the_results": {"doubts": ["Any faces with which it leaves its phase are passed over, so its faces needn't be those that it has at other thicknesses.", "It was cut through a plane of cations, which left at least one face grooved or stepped, with its outer plane only partly filled. Its layers here are equal groups of cations in order of their heights as cut, and one may span two planes. It's so thin that our marks say little about its phase.", "No barrier towards the lower film was calculated, so this one may only rest on a shoulder on the way there."]}, "run_times": ["a crystal's r²SCAN+rVV10 relaxation in VASP, with steps from PET-MAD, 10 runs (12 to 24 atoms): 274 to 1,537 s each on 16 vCPUs (AMD EPYC, Intel Xeon).", "a search of the faces with the learned potential PET-MAD, 5 runs (36 atoms): 167 to 774 s each on 16 vCPUs (AMD EPYC, Intel Xeon).", "a film's r²SCAN+rVV10 relaxation in VASP, with steps from PET-MAD, 20 runs (36 atoms): 363 to 2,217 s each on 16 vCPUs (AMD EPYC, Intel Xeon).", "relaxations with the learned potential PET-MAD, 4 runs (36 atoms): 62 to 74 s each on 8 vCPUs (AMD EPYC, Intel Xeon).", "a film's single points in VASP, in r²SCAN+rVV10, r²SCAN, PBEsol and the LDA, with Bader's charges by critic2 (36 atoms): 392 s on 16 vCPUs (Intel Xeon).", "a film's one-shot HSE06 single point in VASP, after one in r²SCAN+rVV10 (36 atoms): 585 s on 16 vCPUs (AMD EPYC).", "a film's HSE06 single point in VASP, after one in r²SCAN+rVV10 (36 atoms): 4,438 s on 32 vCPUs (AMD EPYC).", "a crystal's single points in VASP, in r²SCAN+rVV10, r²SCAN, PBEsol and the LDA, with Bader's charges by critic2 (24 atoms): 344 s on 8 vCPUs (Intel Xeon).", "a crystal's one-shot HSE06 single point in VASP, after one in r²SCAN+rVV10, 2 runs (24 atoms): 330 to 662 s each on 16 vCPUs (AMD EPYC).", "a crystal's HSE06 single point in VASP, after one in r²SCAN+rVV10, 3 runs (12 to 24 atoms): 1,148 to 6,253 s each on 32 vCPUs (AMD EPYC, Intel Xeon).", "a crystal's single points in VASP, in r²SCAN+rVV10, r²SCAN, PBEsol and the LDA, with Bader's charges by critic2, 2 runs (12 to 24 atoms): 179 to 523 s each on 16 vCPUs (AMD EPYC).", "a crystal's one-shot HSE06 single point in VASP, after one in r²SCAN+rVV10 (12 atoms): 197 s on 8 vCPUs (AMD EPYC).", "a crystal's r²SCAN+rVV10 relaxation in VASP, with steps from PET-MAD, 2 runs (12 atoms): 330 to 446 s each on 8 vCPUs (Intel Xeon)."]}